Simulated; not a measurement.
{"formula": "Eu2Cr2O7", "space_group": "C2/m", "property": "magnetic ground state among collinear orders", "method": {"name": "r²SCAN+U (U = 1 eV on Cr)", "program": "dft", "known_error": "On oxides and halides with a U in our tests, it told rightly whether a magnet has a net moment or is an antiferromagnet in 158 of 184, missed measured ordered moments by 0.3 μB on average, and gave an order to 10 of 11 that really have none. Its competing phases and elements may have used any of our builds. Put on one zero, their energies agreed within 0.13 meV per atom in nine of ten, but about one magnetic run in fifty ended in another state."}, "notes": ["The moments are spins alone, and a site's is that within a sphere whose radius is about 0.4 of its atom's shortest bond.", "A label such as O2 counts that element's sites, in the structure's order.", "The polarisation is averaged over about 0.1 eV.", "r²SCAN can make the volume of a compound of divalent Eu 5% too small. It also binds trivalent Eu too weakly, by about 0.6 eV for each Eu atom beyond its usual error, in our test against measurement."], "caution": "Some of these results are doubtful; see the notes after them.", "values": {"magnetic_order": "ferromagnetic", "kind_of_order_is_decided_in_this_method": true, "net_moment_μB_per_formula_unit": 16.0, "magnetisation_T": 1.12, "site_moments_μB": {"Eu": 6.23, "Cr": 1.31, "O2": -0.04, "O3": -0.04}, "spin_polarisation_at_fermi_level_percent": 100, "whole_band_gap_of_the_insulating_spin_eV": 4.18, "list_of_orders": [{"order": "parallel spins", "energy_meV_per_magnetic_atom": 0}, {"order": "spins opposed in half of the Cr–Cr pairs at 3.54 Å, half at 3.93 Å and none at 4.84 Å", "energy_meV_per_magnetic_atom": 10.3}, {"order": "spins opposed in all of the Cr–Cr pairs at 3.54 Å, none at 3.93 Å and half at 4.84 Å", "energy_meV_per_magnetic_atom": 15.2}, {"order": "spins opposed in none of the Cr–Cr pairs at 3.54 Å, all at 3.93 Å and half at 4.84 Å", "energy_meV_per_magnetic_atom": 18.7}, {"order": "Cr opposed to Eu", "energy_meV_per_magnetic_atom": 57}]}, "structure": {"cell": {"a": 7.256, "b": 9.51, "c": 4.947, "beta": 102.26}, "sites": [["Eu", "4g", 0, 0.3052, 0], ["Cr", "4i", 0.2232, 0, 0.4098], ["O", "2c", 0, 0, 0.5], ["O", "4i", 0.3875, 0, 0.7195], ["O", "8j", 0.2378, 0.1502, 0.2175]], "relaxed_in": "r²SCAN+U (U = 1 eV on Cr)", "starting_structure": "a calculated one from the Alexandria database"}, "ground_state": {"method": "r²SCAN+U", "program": "dft", "energy_above_hull_meV_per_atom": 125}, "notes_on_the_results": {"notes": ["By their coarse meshes of k-points, the list's energies can be several meV off.", "Another structure of this formula, one built by analogy in space group I4_1/a, lies 55 meV per atom below the crystal.", "Its Eu has a moment of about 6 μB, which marks it as trivalent, or nearly so. The real trivalent ion has no moment in its ground state, since its orbital moment, which is left out here, cancels its spin. r²SCAN+U also puts its one empty majority-spin 4f level at or just above the Fermi level, which closes any real gap or makes it far too narrow.", "The pairs of Cr spins that O bridges at over 140° are Cr–O–Cr at 3.54 Å (180°).", "This is the lowest state found from 27 collinear starts. The list's distances and energies, per Eu or Cr atom, are from rougher runs with fewer k-points, on the structure relaxed from parallel spins. With the two compared states relaxed and with the full k-points, the best other state of short period (spins opposed in all of the pairs at 3.54 Å, none at 3.93 Å and half at 4.84 Å) lies 10.8 meV per Eu or Cr atom higher. An order that turns over less often, as with two layers up and two down, or unevenly, as with one spin in four, lies closer to parallel spins, at +6.7 meV per Eu or Cr atom with the full k-points, but isn't counted as the best other state. The list leaves out further states, from +24 up.", "The electrons with a U may settle in several states, and this is the lowest that a search found in this cell.", "It is a half-metal, with its gap in the minority spin. r²SCAN puts europium's filled 4f states too high, which often closes a gap, and then makes its magnetic order and spin polarisation unreliable. In that functional the crystal's electrons nearly fill whole bands, so the real one may well be a semiconductor."]}}